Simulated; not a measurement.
{"film": "amorphous InGaZnO₄ (cooled at 270 K/ps)", "defect": "an oxygen vacancy", "method": "Plane-wave PAW DFT in VASP 6.6.1, with the potentials In_d, Ga_d_GW, Zn, O and H, at 450 eV, in a periodic amorphous cell of about 72 metal atoms, made self-consistent at the one k-point (¼, ¼, ¼). Each run begins with a rough one in PBEsol, which in a charged cell gives a BRMIX warning, as it starts from neutral atoms. Every run is a single point at a structure that r²SCAN relaxed in our DFT code, in a cell that a learned potential had quenched. A defect's structure is a minimum from a search about one site. It needn't be the lowest there, nor its charge the stable one. The cell has one defect for about 100 O, and a uniform background cancels any charge. Its O are matched to the perfect film's by the least movement, which also names any vacant site, and a distance from the defect is from the nearest of that site and its H. r²SCAN and LAK are meta-GGAs, and HSE06 is a screened hybrid. A quadrupole coupling, as NMR sees it, is C_Q = eQV_zz/h, where V_zz is the largest principal value in size of the electric field gradient at the nucleus, with the atoms at rest and no spin. η is that tensor's asymmetry, from 0 to 1, and near 1 the sign of C_Q means little. Q is 2.85783 for ²H, −25.58 for ¹⁷O, 772 for ¹¹⁵In, 107 for ⁷¹Ga and 122 for ⁶⁷Zn, in mb (Pyykkö, Mol. Phys. 116, 1328, 2018), the last good to 8%. The cores are frozen, so their polarisation is left out. The atoms described are any H, any hydroxyl's O, the nearest metal to any H on metal and, where electrons are trapped, the nearby metal or pair of metals whose spheres gain most s electrons in r²SCAN. Beside an H, those must also match the metals that hold the electrons in our DFT code. If that leaves no O or no metal, the most changed one is added, which is that within 4 Å whose 1s level the defect moves most, up or down. In, Ga and Zn count as bonded to O within 2.65, 2.35 and 2.5 Å, and to H within 2.45, 2.2 and 2.25, and H to O within 1.3.", "film's_making": "The film is modelled by 8 cubic, periodic and stoichiometric cells of 168 atoms, with no surface and no hydrogen of their own. A learned potential cooled each from a melt, at 270 K/ps from 1,900 to 700 K, at no pressure. r²SCAN relaxed the cells to zero pressure, though a cube keeps a shear stress of about 1 GPa, and aged them: it put a vacancy (neutral, and +2) or a proton at each O, or a hydride beside each metal atom, relaxed, undid that and relaxed again, and kept any form that was over 0.04 eV lower with no O–O or metal–metal bond. A wider search can still find lower ones. A sputtered or ALD film isn't made so, and its structure may differ.", "known_errors": "Against PySCF's r²SCAN with all electrons in 11 small molecules, the gradients at In, Ga and Zn were on average 10 to 12% too small with the usual potentials, and 2 to 4% with semicore ones, which free the next s and p shells. With either they were about 4% too small at O, and 3% too large at H. In four cells of amorphous InGaZnO₄, semicore potentials raised In's by 10%, Ga's by 9% and Zn's by 4%. No value here is corrected for that. In five defects' cells with the usual potentials, a cutoff of 600 eV or four k-points moved an element's in r²SCAN by under 1% on average. No larger cell was tried, and no second code has repeated a film.", "lab_check": "Against seven measured couplings of Zn, Ga and O in crystalline oxides and hydroxides, r²SCAN's median miss was 20%, which misses our bar of 15%, LAK's 20% and HSE06's 18%. r²SCAN's were 20 to 26% too small at three Ga, 43% at the one Zn, and up to 17% too large at three O. With semicore potentials, which we tried afterwards, its median miss was 18%. We found none at In or H, or in a film.", "series": "Quadrupole couplings: oxygen vacancies in amorphous InGaZnO₄ (cooled at 270 K/ps)", "cell": {"name": "cell 4, site 121", "atoms_with_no_defect": "In24 Ga24 Zn24 O96", "side_Å": 12.87, "film's_density_g/cm³": 5.75}, "charge": "+2", "metals_about_the_vacant_site_in_the_perfect_film": "InGaZn", "atoms_within_4_Å_of_the_defect_or_described_below,_by_their_numbers_in_this_cell,_xyz_in_Å": "the vacant site: 0.00 0.00 0.00; Zn 62: -0.45 1.47 1.44; In 2: -0.44 0.24 -2.49; O 119: -1.84 -1.20 -1.75; O 150: 1.25 1.70 1.95; Ga 39: -2.54 -1.56 -0.10; O 164: -1.95 2.18 0.65; O 99: -1.51 -2.34 1.13; O 108: -1.56 0.17 2.63; O 124: 0.99 1.71 -2.40; Ga 42: -0.84 -1.52 2.59; O 92: 0.59 -1.58 -2.64; O 76: 1.30 -2.78 0.77; O 109: 0.91 -1.20 3.03; Ga 32: 2.64 -2.24 -0.32; O 123: 3.05 -0.98 -1.61; O 115: -2.29 1.38 -2.44; O 148: -3.61 -0.18 0.40; Zn 50: 2.87 1.59 -1.77; Zn 68: -0.26 -3.77 0.53; O 116: 2.68 2.93 -0.44", "about_this_form": ["The perfect film here is a lower form of the cell, to which the search for this defect led."], "nuclei": [{"nucleus": "¹⁷O of atom 108", "is": "the most changed O within 4 Å", "neighbours_(and_how_many_O_each_metal_has)": "Ga at 1.83 Å (4 O), Zn at 2.07 Å (4 O), Zn at 2.07 Å (3 O), In at 2.14 Å (6 O)", "from_the_defect_Å": 3.06, "in_the_perfect_film": "Zn at 2.00 Å (4 O), Ga at 2.00 Å (5 O), In at 2.12 Å (6 O), Zn at 2.22 Å (4 O)", "moved_from_there_Å": 0.26, "in_the_perfect_film_in_r²SCAN": {"C_Q_MHz": -3.93, "η": 0.67}, "C_Q_MHz": {"r²SCAN": 2.52, "LAK": 2.4, "HSE06": -2.65}, "η": {"r²SCAN": 0.95, "LAK": 0.89, "HSE06": 0.97}}, {"nucleus": "⁶⁷Zn of atom 62", "is": "the most changed metal within 4 Å", "neighbours": "O at 1.79, 1.84 and 2.07 Å; nearest metal In at 2.94 Å", "from_the_defect_Å": 2.11, "in_the_perfect_film": "O at 1.84, 1.90, 1.93 and 2.22 Å; nearest metal Ga at 2.69 Å", "moved_from_there_Å": 0.39, "in_the_perfect_film_in_r²SCAN": {"C_Q_MHz": 38.6, "η": 0.56}, "C_Q_MHz": {"r²SCAN": -50.7, "LAK": -50.3, "HSE06": -53.9}, "η": {"r²SCAN": 0.94, "LAK": 0.97, "HSE06": 0.88}}], "other_atoms_within_4_Å": {"columns": "the atom (and its neighbours), its distance from the defect in Å, C_Q in MHz in the perfect film in r²SCAN, the same here in r²SCAN, LAK and HSE06, and η here in r²SCAN", "rows": ["In 2 (5 O, was 6 O) 2.54 -113 300 295 316 0.37", "O 119 (In3Ga) 2.80 -1.59 -1.69 1.63 -1.75 0.97", "O 150 (InZn2) 2.87 -3.09 -2.69 -2.56 -2.73 0.64", "Ga 39 (4 O) 2.98 -20.2 15.2 15.3 15.8 0.86", "O 164 (In3Zn) 3.00 2.17 2.07 1.91 2.15 0.65", "O 99 (Ga2Zn) 3.00 4.18 4.78 -4.36 4.99 0.95", "O 124 (InGaZn, was In2GaZn) 3.10 3.34 5.88 5.52 6.07 0.13", "Ga 42 (4 O, was 5 O) 3.12 -16.1 -19.6 -19.6 -20.4 0.93", "O 92 (In2Ga) 3.14 4.60 4.57 4.16 4.84 0.26", "O 76 (GaZn2, was Ga2Zn2) 3.16 -3.65 4.87 4.59 4.93 0.80", "O 109 (In2GaZn) 3.38 -2.14 -3.55 -3.46 -3.58 0.46", "Ga 32 (4 O) 3.47 -19.7 -22.6 -22.6 -23.7 0.63", "O 123 (Ga2Zn, was Ga2Zn2) 3.58 -2.52 -3.17 -3.03 -3.27 0.85", "O 115 (In2Ga, was In3Ga) 3.62 3.74 4.14 3.90 4.32 0.32", "O 148 (In3Ga) 3.64 2.76 2.90 2.67 3.07 0.88", "Zn 50 (3 O, was 4 O) 3.73 30.7 42.5 43.3 43.2 0.44", "Zn 68 (4 O, was 5 O) 3.82 9.3 -20.3 -20.6 -21.3 0.32", "O 116 (In2Zn) 3.99 5.81 5.17 4.71 5.40 0.09"]}, "run_times": ["r²SCAN ground state, with core levels and field gradients, in VASP, 2 runs (167 to 168 atoms): 883 to 1,034 s each on 16 vCPUs (AMD EPYC).", "LAK ground state, with core levels and field gradients, in VASP (167 atoms): 556 s on 16 vCPUs (Intel Xeon).", "HSE06 ground state, with core levels and field gradients, in VASP (167 atoms): 4,011 s on 16 vCPUs (AMD EPYC)."]}